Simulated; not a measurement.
{"formula": "Cr3NiSb4", "space_group": "P-3m1", "property": "Bader charges", "method": {"name": "r²SCAN, with Bader's analysis of the density", "program": "our DFT code", "known_error": "In our tests on over 100 crystals, our DFT code's and VASP's mean charges of an element differed by 0.01 e in the median, and by about 0.3 e at most, in perchlorates, where our DFT code's match a calculation with all the electrons."}, "notes": ["Sites are numbered by element in the order of the structure's list, and are given only where an element's atoms differ by 0.05 e or more.", "A Bader charge is not an oxidation state: in a salt it's usually smaller, and in an alloy it also counts how the atoms share the space.", "Our own script averages the atoms' charges, and gives any maximum of the density on a bond between two like atoms of a non-metal or metalloid to those atoms.", "Electrons between the atoms, as in an electride, count as an atom's unless the density has a maximum there.", "The values leave out spin–orbit coupling.", "The remaining notes are on the crystal's structure and ground state.", "r²SCAN puts the magnetic metals Cr, Fe and Co too low in energy beside many of their compounds, so one that has been made can seem unstable, most of all where that element is among its competing phases.", "r²SCAN can give a metal moments that are too large, or that the real one lacks, and can choose the wrong order.", "r²SCAN's large moments on Cr made several metals' volumes over 5% too large in our tests."], "values": {"mean_charges_e": {"Cr": 0.72, "Ni": -0.2, "Sb": -0.49}, "charges_of_unlike_sites_e": {"Sb1": -0.73, "Sb2": -0.26}, "mean_basin_volumes_Å3": {"Cr": 12.8, "Ni": 13.7, "Sb": 27.1}}, "structure": {"cell": {"a": 4.108, "c": 10.985}, "sites": [["Cr", "1a", 0, 0, 0], ["Cr", "2c", 0, 0, 0.254], ["Ni", "1b", 0, 0, 0.5], ["Sb", "2d", "1/3", "2/3", 0.1265], ["Sb", "2d", "1/3", "2/3", 0.6109]], "relaxed_in": "r²SCAN", "starting_structure": "a calculated one from the Materials Project"}, "ground_state": {"method": "r²SCAN", "program": "our DFT code", "energy_above_hull_meV_per_atom": 23, "magnetic_order": "ferrimagnetic"}, "run_times": {"this_property": ["Our DFT code, r²SCAN single point with Bader charges (8 atoms, 576 k-points, spin-polarised): 19 s on 16 vCPUs (AMD EPYC)."]}}